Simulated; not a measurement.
{"material": "amorphous SiO₂/largely crystalline HfO₂ with an oxide layer of 50% Ge and 50% Ti", "family": "dipole layers between amorphous silica and largely crystalline hafnia", "design": {"dopant": "Ge", "codopant": "Ti", "share": 50}, "added_cations_1e14_per_cm2": {"Ge": 3.63, "Ti": 3.63}, "method": "Learned potentials made this structure. NEP89 quenched the two films, and PET-MAD relaxed them, and then, with every mass set to 25 u, melted the middle of the stack at 5000 K, held it at 3200 K for 4.5 ps, cooled it to 1400 K in 9 ps and then to 100 K, and relaxed it. r²SCAN at 500 eV (PAW, Γ point, dipole correction) then relaxed it for up to 12 steps, towards 0.12 eV/Å. Atoms tagged 0 stayed where the potentials put them, and those tagged 2 moved as one body. The undoped stacks' and crystalline oxides' values were calculated beforehand in the DFT code, with the same PAW files. A threshold shift is the vacuum step of a blank, which is the same stack with a layer of HfO₂, less this stack's.", "check_against_measurements": "This method missed its check: for six elements, differences between mean shifts were 0.32 V off, where 0.25 was allowed and predicting no change gives 0.44. That supports a large change's direction, and not its size. The other quantities are unchecked. No measured shift was compared for Ge. Measured with Ti alone, in other stacks: about +0.25 V for 1 nm of its oxide (Maeng et al., Applied Physics Letters 96, 082905, 2010).", "limits": "There is no silicon channel, gate metal or fixed charge, and the layer was put at the interface by hand. The potentials have no explicit long-range electrostatics. PET-MAD's energies favour large dipoles more than r²SCAN's do, so it probably exaggerates differences between layers. The slab's free faces can set its gap. The melt's height is fixed by an assumed volume for each oxide, which the added thickness mostly repeats.", "note": "This is one small glass. Its step scatters from glass to glass by 0.6 to 1.2 V, depending on the layer, so only the mean of many is a prediction. A state's shares are as the DFT code divides it among the atoms, and another division would give other shares.", "zero_of_the_shifts": "The blank only adds HfO₂ to HfO₂, which should shift nothing, yet its vacuum step lies 0.26 ± 0.05 V from that of the stack with no layer, for an unknown cause. So the zero of these shifts is unsure by about that much, and those from the blank were mostly more negative than the measured ones. This layer's mean shift is negative from the blank and positive from the stack with no layer, so the calculation doesn't show which way it moves a threshold.", "threshold_shift_of_all_cells_V": {"mean": -0.12, "standard_error": 0.07, "cells": 124, "mean_from_the_stack_with_no_layer": 0.134}, "r2SCAN": {"vacuum_step_hafnia_less_silica_eV": -1.339, "slab_gap_eV": 3.771, "highest_filled_state_shares": {"Si": 0.0, "O": 0.94, "Hf": 0.04, "Ti": 0.01, "Ge": 0.0}, "lowest_empty_state_shares": {"Si": 0.0, "O": 0.21, "Hf": 0.05, "Ti": 0.73, "Ge": 0.0}, "threshold_shift_V": 0.072, "largest_force_left_eV_per_angstrom": 0.075, "dopants": {"Ge": {"effective_coordination_number": 4.16, "oxygen_bond_angstrom": 1.763, "share_of_its_oxygens_on_Si": 0.2, "share_of_its_oxygens_on_Hf": 0.47}, "Ti": {"effective_coordination_number": 4.0, "oxygen_bond_angstrom": 1.842, "share_of_its_oxygens_on_Si": 0.2, "share_of_its_oxygens_on_Hf": 0.53}}, "Si_O_Si_bridges": 45, "oxygens_on_one_Si": 6, "O_O_bonds": 0}, "structure_from_the_learned_potentials": {"cell_angstrom": [10.5, 10.5, 29.0], "elements": "Si O Si O O O O O O Si O O Si O O O Si O O O Si O O O Si O O O O O Si O Si Si Si Si Si Si O O O O O Si Si O O O Si O O Si O Si Si O O Si O Si O O O O Si O O O O O Si O O O O Hf O O O O Hf O O Hf O Hf Hf O O O O O Hf O Hf O Hf O Hf Hf Hf O Hf O Hf O Hf O Hf O O Hf O O Hf O Hf O O O O O O Hf Hf Hf Hf O O O O Hf O O O O O O O O O Hf O O O Ti Ge O O Ge O O O O O Ge Ti Ge O O Ti O O O Ti O O O", "tags": "110101100111101110000000111110101111000111001001001010011001101110010001122221121222121211112112111212122211222112112211121112211222222211112212111111111111111111111111", "positions_angstrom": [[8.627, 4.128, 12.38], [8.791, 3.01, 13.534], [9.562, 9.841, 6.56], [10.158, 7.853, 12.095], [8.583, 8.67, 5.952], [9.706, 3.786, 11.216], [1.122, 2.152, 12.095], [3.155, 3.699, 8.115], [9.185, 4.072, 5.855], [3.164, 5.332, 11.517], [0.45, 10.256, 11.736], [7.728, 0.525, 12.875], [7.778, 8.041, 9.788], [2.905, 9.26, 7.848], [2.321, 0.414, 10.097], [5.687, 3.407, 9.913], [2.546, 9.407, 9.469], [1.441, 1.63, 7.551], [7.373, 2.01, 6.035], [2.531, 6.176, 7.565], [7.741, 3.559, 6.486], [5.068, 5.57, 7.845], [2.299, 7.861, 5.624], [6.284, 1.317, 8.306], [1.768, 0.728, 11.631], [1.257, 3.011, 9.797], [8.33, 6.746, 10.631], [2.261, 3.276, 18.425], [5.684, 0.048, 11.17], [8.574, 0.166, 7.577], [5.149, 9.039, 11.175], [7.752, 3.458, 8.142], [3.572, 7.826, 13.465], [6.869, 2.546, 9.194], [5.712, 3.648, 11.539], [6.748, 1.102, 11.721], [7.122, 0.737, 7.05], [2.515, 6.272, 5.947], [0.587, 4.054, 7.57], [3.038, 0.647, 12.623], [5.807, 2.261, 12.377], [3.422, 5.657, 9.953], [2.121, 0.061, 5.647], [1.067, 1.28, 5.982], [8.765, 6.991, 12.215], [4.037, 5.784, 5.47], [10.129, 0.573, 5.647], [1.179, 8.582, 9.886], [3.575, 5.255, 8.399], [0.416, 9.106, 7.072], [7.122, 4.375, 11.839], [7.108, 8.424, 6.651], [9.063, 5.576, 12.921], [5.492, 5.781, 6.284], [1.964, 9.177, 6.522], [9.018, 9.11, 10.083], [3.819, 8.816, 10.293], [1.657, 3.068, 8.287], [7.347, 8.009, 8.21], [0.781, 3.464, 11.245], [6.351, 8.235, 10.51], [6.373, 9.893, 6.492], [3.267, 6.592, 12.476], [1.683, 4.712, 11.73], [10.45, 8.954, 10.912], [0.985, 2.749, 5.273], [1.237, 5.369, 5.399], [7.589, 1.796, 10.482], [6.233, 7.219, 6.018], [6.572, 4.59, 5.958], [0.334, 4.105, 5.97], [7.654, 7.819, 13.077], [9.425, 0.535, 15.135], [2.363, 8.224, 21.907], [0.6, 3.291, 23.722], [4.112, 7.11, 22.194], [5.857, 5.704, 21.708], [0.479, 1.797, 20.005], [4.176, 1.652, 20.084], [7.616, 0.484, 23.659], [5.691, 0.249, 19.691], [4.108, 3.295, 23.72], [0.606, 0.482, 23.665], [4.105, 1.86, 22.195], [8.769, 4.27, 18.9], [0.612, 7.108, 22.2], [9.463, 5.939, 19.586], [7.603, 3.294, 23.718], [6.007, 0.884, 17.754], [7.589, 6.792, 20.056], [1.09, 9.79, 19.294], [2.342, 6.328, 18.112], [9.354, 4.443, 23.295], [6.013, 8.979, 18.728], [5.64, 6.006, 19.615], [2.35, 0.447, 21.71], [9.415, 0.445, 19.363], [3.854, 2.731, 15.272], [10.429, 3.268, 18.292], [2.354, 4.442, 23.295], [2.345, 0.967, 19.239], [5.855, 2.975, 21.9], [2.343, 8.244, 19.189], [4.104, 5.734, 23.661], [0.602, 1.857, 22.193], [4.118, 8.543, 23.722], [7.477, 8.13, 17.584], [0.791, 7.082, 20.08], [5.857, 4.444, 23.289], [7.611, 8.543, 23.72], [5.862, 8.227, 21.898], [4.691, 9.854, 16.934], [0.546, 4.537, 19.775], [9.355, 5.703, 21.714], [2.462, 5.06, 19.623], [1.559, 1.218, 14.973], [9.365, 9.696, 23.291], [9.365, 8.225, 21.907], [4.428, 4.481, 19.295], [6.322, 8.981, 16.056], [1.857, 6.613, 15.489], [0.616, 8.54, 23.727], [7.561, 6.939, 15.793], [3.932, 3.099, 17.204], [6.346, 5.204, 16.09], [7.607, 1.859, 22.189], [5.864, 9.692, 23.29], [9.196, 6.788, 17.736], [3.427, 8.284, 17.294], [5.859, 0.451, 21.708], [7.603, 5.736, 23.667], [7.611, 7.11, 22.194], [4.108, 0.484, 23.663], [2.353, 2.971, 21.91], [9.36, 0.45, 21.704], [2.348, 5.699, 21.712], [3.415, 1.101, 17.469], [0.727, 9.241, 16.12], [3.966, 7.016, 20.081], [8.767, 9.467, 18.318], [0.606, 5.732, 23.672], [2.363, 9.693, 23.296], [7.571, 1.081, 20.057], [9.354, 2.978, 21.902], [4.267, 7.504, 14.925], [0.883, 7.96, 14.829], [3.271, 6.67, 16.472], [9.93, 6.931, 14.881], [8.722, 1.894, 17.841], [7.156, 2.076, 17.093], [4.172, 5.153, 16.474], [4.343, 4.328, 11.983], [6.199, 6.379, 17.767], [4.882, 8.561, 12.741], [3.696, 9.81, 19.339], [0.431, 0.457, 16.029], [6.43, 7.589, 14.425], [8.31, 1.487, 14.225], [6.018, 5.862, 14.235], [2.17, 8.594, 13.619], [3.25, 1.224, 14.394], [6.011, 3.427, 17.259], [4.157, 10.394, 15.133], [8.145, 4.418, 15.97], [9.425, 5.718, 16.186], [0.529, 1.2, 17.622], [7.03, 1.769, 15.375], [0.17, 4.526, 16.786]]}, "structure_after_r2SCAN": {"cell_angstrom": [10.5, 10.5, 29.0], "elements": "Si O Si O O O O O O Si O O Si O O O Si O O O Si O O O Si O O O O O Si O Si Si Si Si Si Si O O O O O Si Si O O O Si O O Si O Si Si O O Si O Si O O O O Si O O O O O Si O O O O Hf O O O O Hf O O Hf O Hf Hf O O O O O Hf O Hf O Hf O Hf Hf Hf O Hf O Hf O Hf O Hf O O Hf O O Hf O Hf O O O O O O Hf Hf Hf Hf O O O O Hf O O O O O O O O O Hf O O O Ti Ge O O Ge O O O O O Ge Ti Ge O O Ti O O O Ti O O O", "tags": "110101100111101110000000111110101111000111001001001010011001101110010001122221121222121211112112111212122211222112112211121112211222222211112212111111111111111111111111", "positions_angstrom": [[8.622, 4.129, 12.296], [8.842, 2.962, 13.383], [9.562, 9.841, 6.56], [10.227, 7.785, 12.037], [8.583, 8.67, 5.952], [9.704, 3.877, 11.112], [0.989, 2.134, 12.049], [3.155, 3.699, 8.115], [9.185, 4.072, 5.855], [3.165, 5.312, 11.516], [0.446, 10.222, 11.715], [7.727, 0.469, 12.772], [7.791, 8.017, 9.776], [2.905, 9.26, 7.848], [2.251, 0.416, 10.032], [5.665, 3.392, 9.892], [2.533, 9.41, 9.45], [1.441, 1.63, 7.551], [7.373, 2.01, 6.035], [2.531, 6.176, 7.565], [7.741, 3.559, 6.486], [5.068, 5.57, 7.845], [2.299, 7.861, 5.624], [6.284, 1.317, 8.306], [1.717, 0.751, 11.569], [1.3, 3.038, 9.802], [8.357, 6.712, 10.588], [2.226, 3.333, 18.191], [5.704, 0.068, 11.037], [8.574, 0.166, 7.577], [5.169, 9.065, 11.097], [7.752, 3.458, 8.142], [3.582, 7.878, 13.361], [6.862, 2.554, 9.178], [5.702, 3.631, 11.516], [6.759, 1.096, 11.647], [7.122, 0.737, 7.05], [2.515, 6.272, 5.947], [0.587, 4.054, 7.57], [3.049, 0.754, 12.474], [5.822, 2.236, 12.338], [3.411, 5.641, 9.952], [2.121, 0.061, 5.647], [1.067, 1.28, 5.982], [8.804, 6.974, 12.166], [4.037, 5.784, 5.47], [10.129, 0.573, 5.647], [1.194, 8.546, 9.857], [3.575, 5.255, 8.399], [0.416, 9.106, 7.072], [7.106, 4.37, 11.794], [7.108, 8.424, 6.651], [9.031, 5.562, 12.903], [5.492, 5.781, 6.284], [1.964, 9.177, 6.522], [9.032, 9.081, 10.07], [3.82, 8.84, 10.259], [1.657, 3.068, 8.287], [7.347, 8.009, 8.21], [0.759, 3.486, 11.226], [6.36, 8.205, 10.487], [6.373, 9.893, 6.492], [3.307, 6.605, 12.422], [1.689, 4.696, 11.768], [10.472, 8.921, 10.878], [0.985, 2.749, 5.273], [1.237, 5.369, 5.399], [7.618, 1.825, 10.446], [6.233, 7.219, 6.018], [6.572, 4.59, 5.958], [0.334, 4.105, 5.97], [7.72, 7.898, 12.948], [9.469, 0.48, 14.95], [2.346, 8.26, 21.667], [0.583, 3.326, 23.482], [4.095, 7.146, 21.954], [5.841, 5.739, 21.468], [0.461, 1.846, 19.784], [4.157, 1.722, 19.842], [7.599, 0.519, 23.419], [5.669, 0.309, 19.458], [4.091, 3.33, 23.481], [0.59, 0.517, 23.425], [4.089, 1.895, 21.956], [8.747, 4.323, 18.643], [0.595, 7.143, 21.961], [9.443, 5.979, 19.35], [7.587, 3.329, 23.478], [5.972, 0.975, 17.535], [7.571, 6.837, 19.815], [1.06, 9.83, 19.076], [2.281, 6.383, 17.868], [9.338, 4.479, 23.056], [5.994, 9.052, 18.491], [5.617, 6.026, 19.374], [2.334, 0.483, 21.471], [9.398, 0.5, 19.139], [3.939, 2.796, 15.122], [10.421, 3.316, 18.042], [2.337, 4.478, 23.056], [2.319, 1.002, 19.027], [5.839, 3.01, 21.661], [2.326, 8.303, 18.971], [4.088, 5.77, 23.422], [0.585, 1.892, 21.954], [4.102, 8.578, 23.482], [7.465, 8.185, 17.378], [0.788, 7.102, 19.847], [5.84, 4.48, 23.05], [7.595, 8.579, 23.48], [5.846, 8.263, 21.659], [4.682, 9.904, 16.706], [0.518, 4.58, 19.533], [9.338, 5.739, 21.475], [2.418, 5.123, 19.389], [1.59, 1.306, 14.815], [9.348, 9.731, 23.051], [9.349, 8.26, 21.667], [4.389, 4.522, 19.029], [6.351, 9.074, 15.848], [1.855, 6.668, 15.244], [0.6, 8.576, 23.488], [7.533, 6.99, 15.6], [3.948, 3.137, 17.06], [6.301, 5.286, 15.852], [7.59, 1.895, 21.95], [5.848, 9.728, 23.051], [9.177, 6.833, 17.515], [3.42, 8.341, 17.119], [5.843, 0.486, 21.468], [7.586, 5.771, 23.428], [7.595, 7.146, 21.955], [4.092, 0.519, 23.424], [2.336, 3.007, 21.67], [9.344, 0.486, 21.464], [2.332, 5.734, 21.472], [3.386, 1.125, 17.259], [0.833, 9.277, 15.947], [3.947, 7.031, 19.839], [8.756, 9.522, 18.1], [0.589, 5.768, 23.432], [2.347, 9.728, 23.056], [7.553, 1.148, 19.832], [9.337, 3.013, 21.662], [4.261, 7.579, 14.83], [0.883, 8.025, 14.614], [3.246, 6.727, 16.281], [9.9, 7.044, 14.726], [8.719, 1.946, 17.622], [7.148, 2.16, 16.899], [4.146, 5.202, 16.272], [4.334, 4.296, 11.98], [6.158, 6.453, 17.544], [4.915, 8.602, 12.666], [3.671, 9.854, 19.169], [0.478, 0.482, 15.84], [6.437, 7.7, 14.235], [8.338, 1.456, 14.087], [6.004, 5.984, 13.998], [2.199, 8.68, 13.424], [3.289, 1.317, 14.245], [6.028, 3.518, 17.071], [4.183, 10.437, 14.903], [8.088, 4.472, 15.73], [9.388, 5.76, 15.962], [0.525, 1.246, 17.418], [7.047, 1.785, 15.199], [0.135, 4.551, 16.511]]}, "run_times": ["melt and quench of 2 cells with the learned potential PET-MAD, 64 runs (168 atoms): 2,103 to 5,665 s each on 4 vCPUs (AMD EPYC, Intel Xeon).", "r²SCAN relaxation, 126 runs (168 atoms): 106 to 608 s each on 16 vCPUs (AMD EPYC, Intel Xeon).", "HSE06 single point, 4 runs (168 atoms): 455 to 755 s each on 16 vCPUs (AMD EPYC)."]}